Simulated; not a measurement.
{"material": "amorphous B₅₁N₃₂H₁₇ at 2.584 g/cm³", "family": "covalent amorphous films", "design": {"base": "B", "second": "N", "second_percent": 32, "third": "H", "third_percent": 17, "fourth": null, "fourth_percent": 0, "packing": 87}, "nominal_atomic_percent": {"B": 51.0, "H": 17.0, "N": 32.0}, "method": "One cell of this glass, which learned potentials quenched from the melt and DFT then relaxed. One cell's values scatter about the glass's. Springs hindered gas molecules from forming while it was hot, and where there is Si they also hinder any O from bonding to C or H. The density is an input. So fast a quench leaves far more dangling bonds than a real film has, and the composition may really crystallise or unmix. VASP then calculated the cells in r²SCAN+rVV10 at one k-point, without spin. A cell counts as relaxed if no force is over 0.15 eV/Å. A learned potential proposes how the ions follow a strain or a field, and directions in which it slides are pinned. That can leave one cell's modulus a fifth too high. The moduli are Voigt's averages, an upper bound. Neighbours are counted within 0.4 Å of the sum of their covalent radii but not across four-membered rings, and their means are over the atoms other than hydrogen. The mean bond length averages each kind of bond's median, and leaves out bonds to hydrogen. The formation energy is from the elements' crystals and molecules, whose runs had their own cutoff and k-meshes, with no correction. The electrons' responses are plain r²SCAN's. The spectrum is of independent electrons on a finer mesh, with the empty bands raised by HSE06's shift. The index is at 633 nm, from ε∞ in a finite field, with that spectrum's dispersion. A defect's absorption can pull a cell's index below √ε∞.", "check_against_measurements": {"summary": "Against measurements on deposited films, at their measured densities, this method's mean error, and its root-mean-square error in a change, were: Young's modulus 15% high and 31% (9 cases, and 4 with no value); index 31% high and 76% (10 cases, and 7 with no value); dielectric constant κ 4% low and 23% (13 cases, and 1 with no value). Over amorphous materials of all sorts, they were 1% high and 2% for 50 bond lengths, and 1% high and 13% for 53 coordination numbers. The index did no better than predicting no change. No formation energy or thermal conductivity was compared.", "properties": {"Young's modulus": {"bar": "missed, with an error in a change of 31%, against a bar of 22% and 143% for predicting no change", "least_change_taken_as_resolved": "37%"}, "dielectric constant κ": {"bar": "missed, with an error in a change of 23%, against a bar of 15% and 40% for predicting no change", "least_change_taken_as_resolved": "27%"}, "mean bond length": {"bar": "missed, with an error in a change of 2.7% among films, against a bar of 2% and 22% for predicting no change", "least_change_taken_as_resolved": "4%"}, "mean coordination number": {"bar": "missed, with an error in a change of 13% (15% among films), against a bar of 10% and 69% for predicting no change", "least_change_taken_as_resolved": "17%"}}, "failed": {"refractive index": "an error in a change of 76%, against a bar of 3.5% and 18% for predicting no change"}}, "atoms_in_the_cell": {"B": 57, "H": 19, "N": 36}, "density_g_per_cm3": 2.584, "youngs_modulus_gpa": 371.534, "mean_coordination": 4.097, "mean_bond_length_angstrom": 1.612, "formation_energy_ev_per_atom": -0.485, "pressure_gpa": 6.425, "static_dielectric_constant": 8.685, "refractive_index": 2.504, "bulk_modulus_gpa": 215.439, "shear_modulus_gpa": 153.201, "electronic_dielectric_constant": 5.663, "hse06_gap_between_levels_at_gamma_ev": 1.895, "failures": [], "structure_from_the_learned_potential": {"cubic_cell_side_angstrom": 9.014, "positions_angstrom": {"B": [[5.889, 7.662, 6.03], [6.567, 2.33, 0.426], [6.919, 3.78, 1.619], [7.648, 2.303, 3.474], [5.164, 6.324, 4.065], [8.624, 8.356, 7.285], [5.95, 1.788, 3.024], [4.78, 2.356, 0.343], [0.553, 0.779, 0.226], [3.87, 5.12, 1.341], [2.352, 0.998, 1.95], [3.396, 3.904, 7.573], [0.831, 2.3, 4.512], [2.135, 4.086, 3.409], [1.841, 7.876, 4.058], [2.596, 4.114, 0.985], [2.857, 1.451, 3.582], [6.175, 4.207, 4.495], [2.273, 7.129, 1.229], [6.55, 8.326, 3.899], [3.188, 2.552, 5.229], [7.015, 7.548, 7.199], [3.465, 1.259, 0.538], [7.748, 3.736, 6.502], [1.85, 0.315, 5.993], [5.67, 2.537, 5.508], [8.585, 4.459, 3.896], [7.5, 5.987, 7.787], [3.501, 7.437, 5.544], [4.086, 7.455, 2.254], [5.498, 4.691, 2.086], [4.839, 7.544, 0.588], [5.774, 2.133, 7.849], [6.485, 7.142, 8.779], [5.253, 5.896, 0.743], [0.817, 3.212, 8.263], [7.447, 3.829, 8.968], [0.577, 5.333, 7.024], [5.541, 2.815, 1.74], [6.812, 5.305, 0.897], [8.537, 6.709, 6.637], [8.842, 7.428, 0.548], [2.405, 1.264, 8.264], [8.74, 7.135, 3.014], [1.691, 5.396, 8.241], [1.342, 4.131, 5.823], [0.862, 8.71, 2.406], [3.968, 4.932, 5.833], [3.36, 8.615, 1.232], [4.005, 6.218, 8.588], [5.466, 4.393, 7.287], [4.202, 0.52, 6.66], [0.257, 3.58, 1.621], [3.036, 8.78, 3.018], [4.397, 0.745, 4.195], [2.749, 5.742, 3.581], [8.669, 0.248, 4.757]], "H": [[6.745, 7.058, 2.277], [7.535, 5.487, 5.292], [3.022, 2.034, 1.498], [7.192, 1.475, 2.613], [5.171, 0.905, 7.56], [1.783, 6.582, 3.82], [0.102, 1.227, 6.614], [0.502, 7.363, 7.005], [7.385, 8.537, 1.968], [4.142, 3.231, 3.298], [0.476, 5.49, 2.559], [7.483, 8.866, 4.799], [2.271, 7.368, 8.158], [8.509, 6.794, 5.464], [1.268, 5.487, 5.909], [4.967, 7.22, 3.067], [7.249, 1.474, 6.459], [7.224, 1.367, 0.688], [5.771, 8.352, 0.293]], "N": [[6.31, 2.704, 4.167], [8.659, 1.648, 4.287], [2.804, 0.626, 7.105], [0.881, 0.891, 1.642], [0.399, 8.312, 3.781], [0.232, 0.288, 6.23], [2.214, 7.991, 5.453], [2.843, 3.796, 6.104], [2.018, 1.556, 4.946], [3.789, 6.115, 4.801], [0.269, 3.79, 6.87], [4.237, 5.343, 7.364], [6.751, 2.346, 6.608], [1.02, 1.759, 8.314], [0.942, 3.779, 4.386], [5.616, 0.396, 3.581], [8.81, 5.741, 3.266], [7.001, 4.555, 7.617], [8.893, 3.725, 0.259], [3.258, 2.978, 3.739], [0.73, 7.382, 1.698], [2.445, 6.552, 8.756], [7.588, 4.481, 5.088], [4.425, 1.616, 5.486], [5.266, 4.088, 5.76], [7.734, 6.437, 0.339], [2.21, 4.019, 8.55], [7.334, 7.794, 2.67], [8.114, 3.496, 2.615], [3.177, 6.253, 2.182], [9.005, 8.553, 8.718], [1.631, 3.844, 1.98], [4.55, 8.157, 6.185], [6.169, 7.162, 4.716], [5.63, 5.096, 3.473], [4.697, 3.192, 7.994]]}}, "structure_relaxed_by_dft": {"cubic_cell_side_angstrom": 9.014, "positions_angstrom": {"B": [[5.874, 7.682, 5.924], [6.617, 2.338, 0.454], [6.905, 3.786, 1.628], [7.638, 2.303, 3.499], [5.174, 6.259, 4.083], [8.563, 8.384, 7.297], [5.925, 1.767, 3.057], [4.835, 2.298, 0.344], [0.531, 0.807, 0.224], [3.881, 5.134, 1.31], [2.417, 0.93, 1.828], [3.418, 3.92, 7.584], [0.818, 2.287, 4.534], [2.148, 4.044, 3.397], [1.848, 7.862, 4.063], [2.604, 4.13, 0.965], [2.856, 1.362, 3.69], [6.183, 4.19, 4.488], [2.258, 7.143, 1.246], [6.558, 8.299, 3.85], [3.197, 2.535, 5.26], [6.949, 7.535, 7.164], [3.508, 1.259, 0.512], [7.77, 3.774, 6.484], [1.81, 0.262, 6.027], [5.662, 2.559, 5.546], [8.589, 4.458, 3.893], [7.509, 5.993, 7.779], [3.459, 7.426, 5.472], [4.136, 7.389, 2.224], [5.505, 4.738, 2.068], [4.755, 7.638, 0.515], [5.95, 2.373, 7.939], [6.416, 7.117, 8.785], [5.238, 6.009, 0.781], [0.819, 3.231, 8.258], [7.44, 3.834, 8.965], [0.582, 5.363, 6.975], [5.536, 2.804, 1.742], [6.806, 5.371, 0.899], [8.498, 6.726, 6.622], [8.829, 7.455, 0.537], [2.407, 1.269, 8.255], [8.747, 7.124, 2.985], [1.685, 5.419, 8.215], [1.353, 4.121, 5.81], [0.808, 8.728, 2.409], [3.966, 4.931, 5.82], [3.407, 8.581, 1.263], [3.945, 6.255, 8.599], [5.466, 4.456, 7.277], [4.196, 0.548, 6.719], [0.256, 3.567, 1.618], [3.078, 8.816, 3.077], [4.52, 0.463, 4.547], [2.763, 5.712, 3.571], [8.677, 0.235, 4.774]], "H": [[6.741, 7.114, 2.212], [7.523, 5.493, 5.274], [3.034, 2.004, 1.517], [7.198, 1.474, 2.626], [5.038, 0.642, 7.581], [1.764, 6.509, 3.86], [0.126, 1.233, 6.651], [0.452, 7.386, 7.008], [7.402, 8.596, 1.952], [4.125, 3.114, 3.277], [0.497, 5.47, 2.554], [7.523, 8.816, 4.835], [2.206, 7.417, 8.189], [8.449, 6.827, 5.453], [1.28, 5.519, 5.867], [4.971, 7.246, 3.073], [7.254, 1.483, 6.504], [7.387, 1.434, 0.677], [5.825, 8.335, 0.185]], "N": [[6.31, 2.696, 4.191], [8.651, 1.641, 4.305], [2.765, 0.562, 7.129], [0.931, 0.899, 1.644], [0.41, 8.319, 3.776], [0.205, 0.289, 6.25], [2.15, 7.911, 5.493], [2.851, 3.795, 6.097], [2.002, 1.513, 4.983], [3.787, 6.104, 4.787], [0.28, 3.809, 6.853], [4.212, 5.388, 7.36], [6.761, 2.364, 6.635], [1.007, 1.777, 8.309], [0.95, 3.759, 4.384], [5.656, 0.395, 3.669], [8.824, 5.737, 3.251], [7.015, 4.584, 7.616], [8.885, 3.757, 0.257], [3.242, 2.868, 3.726], [0.699, 7.404, 1.694], [2.388, 6.585, 8.77], [7.595, 4.487, 5.08], [4.423, 1.666, 5.575], [5.275, 4.122, 5.772], [7.747, 6.453, 0.299], [2.203, 4.042, 8.534], [7.35, 7.827, 2.63], [8.114, 3.493, 2.624], [3.158, 6.244, 2.183], [8.969, 8.587, 8.724], [1.639, 3.831, 1.969], [4.541, 8.341, 5.814], [6.215, 7.111, 4.663], [5.586, 5.041, 3.478], [4.728, 3.226, 8.017]]}}, "run_times": ["melt and quenches on learned NEPs in LAMMPS, and an anneal on PET-MAD-S 1.6, 6 runs (112 to 116 atoms): 7,068 to 8,630 s each on 4 vCPUs (AMD EPYC).", "r²SCAN+rVV10 relaxation in VASP, 4 runs (112 to 116 atoms): 398 to 793 s each on 16 vCPUs (AMD EPYC, Intel Xeon).", "r²SCAN response to a field in VASP, 3 runs (112 to 116 atoms): 389 to 499 s each on 16 vCPUs (AMD EPYC, Intel Xeon).", "r²SCAN+rVV10 force constants in VASP, 2 runs (112 atoms): 383 to 508 s each on 16 vCPUs (Intel Xeon).", "r²SCAN+rVV10 elastic constants in VASP, 4 runs (112 to 116 atoms): 522 to 893 s each on 16 vCPUs (AMD EPYC, Intel Xeon).", "HSE06 levels in VASP, 3 runs (112 to 116 atoms): 50 to 66 s each on 16 vCPUs (AMD EPYC, Intel Xeon).", "r²SCAN optical spectrum in VASP, 3 runs (112 to 116 atoms): 236 to 352 s each on 16 vCPUs (AMD EPYC, Intel Xeon).", "r²SCAN+rVV10 force constants in VASP, with no result: 365 s on 16 vCPUs (AMD EPYC)."]}